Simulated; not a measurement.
{"formula": "Nb14RuPd", "space_group": "Cmmm", "property": "plasma frequency and Fermi velocity", "method": {"name": "r²SCAN", "program": "The DFT code and BoltzTraP2 26.3.1", "known_error": "In our tests on 28 metals, its plasma frequencies missed the measured ones by 13% in the median and were mostly too high, most of all in the magnets Fe and FeSn, at 1.7 and 2.6 times the measured."}, "notes": ["BoltzTraP2 interpolated the bands from 6636 irreducible k-points. The sums over the Fermi surface are at 300 K, without spin–orbit coupling. The plasma frequency is Drude's, unscreened. All electrons are taken to have one mean free path λ, which isn't calculated. Correlations that make electrons heavier are left out."], "values": {"plasma_frequency_eV": 5.11, "rms_fermi_velocity_1e5_m_per_s": 4.4, "resistivity_times_mean_free_path_1e-16_ohm_m2": 9.15, "lowest_plasma_frequency_eV": 4.49, "highest_plasma_frequency_eV": 5.88, "resistivity_times_mean_free_path_along_best_axis_1e-16_ohm_m2": 7.07, "resistivity_times_mean_free_path_along_worst_axis_1e-16_ohm_m2": 11.5}, "structure": {"cell": {"a": 6.566, "b": 9.325, "c": 9.126}, "sites": [["Nb", "2a", 0, 0, 0], ["Nb", "2b", 0.5, 0, 0], ["Nb", "4e", 0.25, 0.25, 0], ["Nb", "4f", 0.25, 0.25, 0.5], ["Nb", "8n", 0, 0.2483, 0.2549], ["Nb", "8o", 0.2571, 0, 0.2563], ["Ru", "2c", 0.5, 0, 0.5], ["Pd", "2d", 0, 0, 0.5]], "relaxed_in": "r²SCAN", "starting_structure": "a calculated one from the Alexandria database"}, "ground_state": {"method": "r²SCAN", "program": "dft", "energy_above_hull_meV_per_atom": 24, "magnetic_order": "none"}, "notes_on_the_results": {"notes": ["The plasma frequency is 5.88 eV along a, 4.87 along b and 4.49 along c, with a root mean square of 5.11. On their own k-mesh, these sums have 0.90 states per eV and atom at the Fermi level.", "The resistivity times λ is 7.07 × 10⁻¹⁶ Ω m² along a, 10.0 along b and 11.5 along c, with a harmonic mean of 9.15."]}, "run_times": {"this_property": ["r²SCAN single point with band energies, 21 runs (16 atoms, 180 k-points): from 12 s (bands at 60 k-points) to 74 s (bands at 830 k-points) on 16 vCPUs, summing to 16 min.", "BoltzTraP2, band interpolation and Boltzmann transport, 5 runs (16 atoms, 15 bands): from 5 s (60 irreducible k-points) to 41 s (2,316 irreducible k-points) on 4 vCPUs (AMD EPYC), summing to 68 s.", "BoltzTraP2, band interpolation and Boltzmann transport (16 atoms, 15 bands, 6,636 irreducible k-points): 3.0 min on 32 vCPUs (AMD EPYC).", "Together these used 6.0 vCPU-hours."]}}